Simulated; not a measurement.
{"material": "amorphous B₀.₅Ba₀.₅O₀.₉₁N₀.₂₃ on GaN", "family": "amorphous insulators on GaN and silicon carbide", "design": {"channel": "GaN", "host": "Ba", "guest": "B", "share": 0.5, "nitrogen": 0.2}, "what": "one periodic stack of amorphous B₀.₅Ba₀.₅O₀.₉₁N₀.₂₃ and GaN(0001), with two interfaces", "formula": "Ba28Ga120B28H18N134O58", "method": "Quenched from the melt with the learned potential PET-MAD, and partly relaxed in r²SCAN with the channel's inner planes held. The barriers use this stack's line-up, HSE06 edges for the channel, and dielectric-dependent PBE0 edges for the vibrating glass. The channel is two mirrored halves, whose backs are capped with hydrogen and face each other across a gap.", "check_against_measurements": {"summary": "Barriers for holes were compared with 18 photoemission values from three groups, mostly of simple oxides on GaN. A change of insulator within one group's values was 0.63 eV off, against 1.03 eV for predicting no change, but among the metal oxides alone it was hardly better than predicting no change. Barriers for electrons failed the same check (1.6 eV off, no better than no change), and oxynitrides, the interface's own dipole and the other properties are unchecked.", "properties": {"barrier for holes": {"bar": "missed, with an error in a change of 0.63 eV, where 0.5 was allowed and predicting no change gives 1.03", "least_change_taken_as_resolved": "0.65 eV"}}, "failed": {"barrier for electrons": "an error in a change of 1.63 eV, against a bar of 0.50 and 1.60 for predicting no change"}}, "known_limit": "Against 12 measured cases on GaN and SiC, ten of this method's conduction edges were within about 0.8 eV, as often high as low. MgO's was about 3 eV too low, and that of an oxide of Al and Ti 1.5 eV too high. So a change in the barrier for electrons between insulators was no better than predicting none.", "caveats": ["By our own rule, a cell is partly crystallised if its cations' strongest Bragg peak is over half a perfect crystal's. Glassy ones have 0.15 to 0.4 of it, and some lie between.", "The hybrid's gaps of these glasses can miss those of real films by about 2 eV either way. Silica's is 9.9 eV against a measured 8.9 (Afanas'ev and Stesmans, 2000), and MgO's barriers on GaN are 2.3 eV for holes and 0.1 for electrons, against a measured 1.2 and 2.8 (Supardan and colleagues, 2019)."], "quench_ps": 13.8, "partly_crystallised": false, "strongest_bragg_peak_of_the_cations": 0.182, "barriers_ev": {"electrons": 2.9, "holes": -0.73}, "r2scan_gap_at_one_k_point_ev": 0.111, "largest_force_left_ev_angstrom": 0.226, "structure_from_learned_potential": {"lattice_angstrom": [[9.567, 5.524, 0.0], [-9.567, 5.524, 0.0], [0.0, 0.0, 53.603]], "sites_fractional": [["Ga", 0.9961, 0.4988, 0.5128], ["Ga", 0.165, 0.834, 0.5166], ["Ga", 0.0183, 0.0127, 0.5244], ["Ga", 0.168, 0.3349, 0.5223], ["Ga", 0.3323, 0.6691, 0.527], ["Ga", 0.3062, 0.1579, 0.5247], ["Ga", 0.4991, 0.497, 0.5274], ["Ga", 0.6696, 0.8297, 0.5276], ["Ga", 0.506, 0.0064, 0.5226], ["Ga", 0.6638, 0.3306, 0.5221], ["Ga", 0.8399, 0.6699, 0.5264], ["Ga", 0.8381, 0.164, 0.5242], ["N", 0.1667, 0.6673, 0.5105], ["N", 0.334, 0.002, 0.5124], ["N", 0.1652, 0.1767, 0.5072], ["N", 0.3363, 0.5062, 0.5131], ["N", 0.5008, 0.8347, 0.5134], ["N", 0.4905, 0.3236, 0.5136], ["N", 0.669, 0.6623, 0.5136], ["N", 0.8393, 0.9972, 0.5136], ["N", 0.6723, 0.1682, 0.5102], ["N", 0.8286, 0.5005, 0.5108], ["N", 0.9994, 0.8356, 0.511], ["N", 0.999, 0.3329, 0.5106], ["Ga", 0.1705, 0.6684, 0.4731], ["Ga", 0.3361, 0.0034, 0.4745], ["Ga", 0.1665, 0.1673, 0.473], ["Ga", 0.3347, 0.5009, 0.4762], ["Ga", 0.5011, 0.833, 0.4762], ["Ga", 0.4971, 0.3324, 0.4761], ["Ga", 0.6661, 0.666, 0.4766], ["Ga", 0.8338, 0.9985, 0.4763], ["Ga", 0.6681, 0.167, 0.4744], ["Ga", 0.8289, 0.5006, 0.4738], ["Ga", 0.9971, 0.8337, 0.4745], ["Ga", 1.0, 0.3288, 0.4737], ["N", 0.0, 0.5, 0.463], ["N", 0.1667, 0.8333, 0.463], ["N", 0.0, 0.0, 0.463], ["N", 0.1667, 0.3333, 0.463], ["N", 0.3333, 0.6667, 0.463], ["N", 0.3333, 0.1667, 0.463], ["N", 0.5, 0.5, 0.463], ["N", 0.6667, 0.8333, 0.463], ["N", 0.5, 0.0, 0.463], ["N", 0.6667, 0.3333, 0.463], ["N", 0.8333, 0.6667, 0.463], ["N", 0.8333, 0.1667, 0.463], ["Ga", 0.0, 0.5, 0.4265], ["Ga", 0.1667, 0.8333, 0.4265], ["Ga", 0.0, 0.0, 0.4265], ["Ga", 0.1667, 0.3333, 0.4265], ["Ga", 0.3333, 0.6667, 0.4265], ["Ga", 0.3333, 0.1667, 0.4265], ["Ga", 0.5, 0.5, 0.4265], ["Ga", 0.6667, 0.8333, 0.4265], ["Ga", 0.5, 0.0, 0.4265], ["Ga", 0.6667, 0.3333, 0.4265], ["Ga", 0.8333, 0.6667, 0.4265], ["Ga", 0.8333, 0.1667, 0.4265], ["N", 0.1667, 0.6667, 0.4146], ["N", 0.3333, 1.0, 0.4146], ["N", 0.1667, 0.1667, 0.4146], ["N", 0.3333, 0.5, 0.4146], ["N", 0.5, 0.8333, 0.4146], ["N", 0.5, 0.3333, 0.4146], ["N", 0.6667, 0.6667, 0.4146], ["N", 0.8333, 1.0, 0.4146], ["N", 0.6667, 0.1667, 0.4146], ["N", 0.8333, 0.5, 0.4146], ["N", 0.0, 0.8333, 0.4146], ["N", 1.0, 0.3333, 0.4146], ["Ga", 0.1667, 0.6667, 0.3781], ["Ga", 0.3333, 1.0, 0.3781], ["Ga", 0.1667, 0.1667, 0.3781], ["Ga", 0.3333, 0.5, 0.3781], ["Ga", 0.5, 0.8333, 0.3781], ["Ga", 0.5, 0.3333, 0.3781], ["Ga", 0.6667, 0.6667, 0.3781], ["Ga", 0.8333, 1.0, 0.3781], ["Ga", 0.6667, 0.1667, 0.3781], ["Ga", 0.8333, 0.5, 0.3781], ["Ga", 0.0, 0.8333, 0.3781], ["Ga", 1.0, 0.3333, 0.3781], ["N", 0.0, 0.5, 0.3661], ["N", 0.1667, 0.8333, 0.3661], ["N", 0.0, 0.0, 0.3661], ["N", 0.1667, 0.3333, 0.3661], ["N", 0.3333, 0.6667, 0.3661], ["N", 0.3333, 0.1667, 0.3661], ["N", 0.5, 0.5, 0.3661], ["N", 0.6667, 0.8333, 0.3661], ["N", 0.5, 0.0, 0.3661], ["N", 0.6667, 0.3333, 0.3661], ["N", 0.8333, 0.6667, 0.3661], ["N", 0.8333, 0.1667, 0.3661], ["Ga", 0.0, 0.5, 0.3296], ["Ga", 0.1667, 0.8333, 0.3296], ["Ga", 0.0, 0.0, 0.3296], ["Ga", 0.1667, 0.3333, 0.3296], ["Ga", 0.3333, 0.6667, 0.3296], ["Ga", 0.3333, 0.1667, 0.3296], ["Ga", 0.5, 0.5, 0.3296], ["Ga", 0.6667, 0.8333, 0.3296], ["Ga", 0.5, 0.0, 0.3296], ["Ga", 0.6667, 0.3333, 0.3296], ["Ga", 0.8333, 0.6667, 0.3296], ["Ga", 0.8333, 0.1667, 0.3296], ["N", 0.1667, 0.6667, 0.3177], ["N", 0.3333, 1.0, 0.3177], ["N", 0.1667, 0.1667, 0.3177], ["N", 0.3333, 0.5, 0.3177], ["N", 0.5, 0.8333, 0.3177], ["N", 0.5, 0.3333, 0.3177], ["N", 0.6667, 0.6667, 0.3177], ["N", 0.8333, 1.0, 0.3177], ["N", 0.6667, 0.1667, 0.3177], ["N", 0.8333, 0.5, 0.3177], ["N", 0.0, 0.8333, 0.3177], ["N", 1.0, 0.3333, 0.3177], ["H", 0.3333, 1.0, 0.2987], ["H", 0.1667, 0.1667, 0.2987], ["H", 0.3333, 0.5, 0.2987], ["H", 0.5, 0.8333, 0.2987], ["H", 0.6667, 0.6667, 0.2987], ["H", 0.6667, 0.1667, 0.2987], ["H", 0.8333, 0.5, 0.2987], ["H", 0.0, 0.8333, 0.2987], ["H", 1.0, 0.3333, 0.2987], ["Ga", 0.0062, 0.502, 0.9964], ["Ga", 0.1609, 0.8343, 0.9994], ["Ga", 0.0071, 0.0208, 0.9995], ["Ga", 0.15, 0.3081, 0.9985], ["Ga", 0.3321, 0.6658, 0.9998], ["Ga", 0.3381, 0.1702, 0.0023], ["Ga", 0.4975, 0.4993, 0.0064], ["Ga", 0.6644, 0.833, 0.999], ["Ga", 0.5001, 0.9983, 0.0071], ["Ga", 0.6668, 0.3365, 0.0009], ["Ga", 0.8425, 0.6737, 0.9989], ["Ga", 0.8339, 0.1662, 0.9994], ["N", 0.1685, 0.6706, 0.0112], ["N", 0.3324, 0.9979, 0.0119], ["N", 0.1772, 0.1672, 0.015], ["N", 0.3238, 0.4909, 0.0099], ["N", 0.4996, 0.8308, 0.0128], ["N", 0.5036, 0.3366, 0.0139], ["N", 0.6684, 0.6669, 0.0106], ["N", 0.8283, 0.9969, 0.0116], ["N", 0.6671, 0.1679, 0.0117], ["N", 0.8368, 0.5024, 0.0105], ["N", 0.0002, 0.8448, 0.0116], ["N", 0.9988, 0.3341, 0.0114], ["Ga", 0.1659, 0.6667, 0.0478], ["Ga", 0.3307, 0.9989, 0.0492], ["Ga", 0.1671, 0.1667, 0.0498], ["Ga", 0.3292, 0.4977, 0.0484], ["Ga", 0.5002, 0.8312, 0.0495], ["Ga", 0.5004, 0.3324, 0.05], ["Ga", 0.6696, 0.6687, 0.0486], ["Ga", 0.8334, 0.9998, 0.0481], ["Ga", 0.6694, 0.1686, 0.0492], ["Ga", 0.8354, 0.5011, 0.0476], ["Ga", 0.0003, 0.8358, 0.0481], ["Ga", 0.0003, 0.3344, 0.0478], ["N", 0.0, 0.5, 0.0604], ["N", 0.1667, 0.8333, 0.0604], ["N", 0.0, 0.0, 0.0604], ["N", 0.1667, 0.3333, 0.0604], ["N", 0.3333, 0.6667, 0.0604], ["N", 0.3333, 0.1667, 0.0604], ["N", 0.5, 0.5, 0.0604], ["N", 0.6667, 0.8333, 0.0604], ["N", 0.5, 0.0, 0.0604], ["N", 0.6667, 0.3333, 0.0604], ["N", 0.8333, 0.6667, 0.0604], ["N", 0.8333, 0.1667, 0.0604], ["Ga", 0.0, 0.5, 0.0969], ["Ga", 0.1667, 0.8333, 0.0969], ["Ga", 0.0, 0.0, 0.0969], ["Ga", 0.1667, 0.3333, 0.0969], ["Ga", 0.3333, 0.6667, 0.0969], ["Ga", 0.3333, 0.1667, 0.0969], ["Ga", 0.5, 0.5, 0.0969], ["Ga", 0.6667, 0.8333, 0.0969], ["Ga", 0.5, 0.0, 0.0969], ["Ga", 0.6667, 0.3333, 0.0969], ["Ga", 0.8333, 0.6667, 0.0969], ["Ga", 0.8333, 0.1667, 0.0969], ["N", 0.1667, 0.6667, 0.1088], ["N", 0.3333, 1.0, 0.1088], ["N", 0.1667, 0.1667, 0.1088], ["N", 0.3333, 0.5, 0.1088], ["N", 0.5, 0.8333, 0.1088], ["N", 0.5, 0.3333, 0.1088], ["N", 0.6667, 0.6667, 0.1088], ["N", 0.8333, 1.0, 0.1088], ["N", 0.6667, 0.1667, 0.1088], ["N", 0.8333, 0.5, 0.1088], ["N", 0.0, 0.8333, 0.1088], ["N", 1.0, 0.3333, 0.1088], ["Ga", 0.1667, 0.6667, 0.1454], ["Ga", 0.3333, 1.0, 0.1454], ["Ga", 0.1667, 0.1667, 0.1454], ["Ga", 0.3333, 0.5, 0.1454], ["Ga", 0.5, 0.8333, 0.1454], ["Ga", 0.5, 0.3333, 0.1454], ["Ga", 0.6667, 0.6667, 0.1454], ["Ga", 0.8333, 1.0, 0.1454], ["Ga", 0.6667, 0.1667, 0.1454], ["Ga", 0.8333, 0.5, 0.1454], ["Ga", 0.0, 0.8333, 0.1454], ["Ga", 1.0, 0.3333, 0.1454], ["N", 0.0, 0.5, 0.1573], ["N", 0.1667, 0.8333, 0.1573], ["N", 0.0, 0.0, 0.1573], ["N", 0.1667, 0.3333, 0.1573], ["N", 0.3333, 0.6667, 0.1573], ["N", 0.3333, 0.1667, 0.1573], ["N", 0.5, 0.5, 0.1573], ["N", 0.6667, 0.8333, 0.1573], ["N", 0.5, 0.0, 0.1573], ["N", 0.6667, 0.3333, 0.1573], ["N", 0.8333, 0.6667, 0.1573], ["N", 0.8333, 0.1667, 0.1573], ["Ga", 0.0, 0.5, 0.1938], ["Ga", 0.1667, 0.8333, 0.1938], ["Ga", 0.0, 0.0, 0.1938], ["Ga", 0.1667, 0.3333, 0.1938], ["Ga", 0.3333, 0.6667, 0.1938], ["Ga", 0.3333, 0.1667, 0.1938], ["Ga", 0.5, 0.5, 0.1938], ["Ga", 0.6667, 0.8333, 0.1938], ["Ga", 0.5, 0.0, 0.1938], ["Ga", 0.6667, 0.3333, 0.1938], ["Ga", 0.8333, 0.6667, 0.1938], ["Ga", 0.8333, 0.1667, 0.1938], ["N", 0.1667, 0.6667, 0.2057], ["N", 0.3333, 1.0, 0.2057], ["N", 0.1667, 0.1667, 0.2057], ["N", 0.3333, 0.5, 0.2057], ["N", 0.5, 0.8333, 0.2057], ["N", 0.5, 0.3333, 0.2057], ["N", 0.6667, 0.6667, 0.2057], ["N", 0.8333, 1.0, 0.2057], ["N", 0.6667, 0.1667, 0.2057], ["N", 0.8333, 0.5, 0.2057], ["N", 0.0, 0.8333, 0.2057], ["N", 1.0, 0.3333, 0.2057], ["H", 0.3333, 1.0, 0.2248], ["H", 0.1667, 0.1667, 0.2248], ["H", 0.3333, 0.5, 0.2248], ["H", 0.5, 0.8333, 0.2248], ["H", 0.6667, 0.6667, 0.2248], ["H", 0.6667, 0.1667, 0.2248], ["H", 0.8333, 0.5, 0.2248], ["H", 0.0, 0.8333, 0.2248], ["H", 1.0, 0.3333, 0.2248], ["O", 0.8492, 0.674, 0.6602], ["O", 0.4062, 0.2478, 0.6985], ["O", 0.8345, 0.1593, 0.9647], ["Ba", 0.813, 0.5172, 0.7227], ["O", 0.8662, 0.5735, 0.7722], ["O", 0.6304, 0.8134, 0.965], ["B", 0.1892, 0.8314, 0.8027], ["Ba", 0.4094, 0.9946, 0.6939], ["O", 0.2313, 0.1121, 0.883], ["B", 0.147, 0.6871, 0.714], ["B", 0.7505, 0.2819, 0.6864], ["O", 0.5592, 0.1083, 0.763], ["B", 0.3437, 0.2442, 0.8872], ["O", 0.3145, 0.9657, 0.6089], ["Ba", 0.0707, 0.8864, 0.5878], ["N", 0.808, 0.1692, 0.5595], ["B", 0.7334, 0.5428, 0.8231], ["O", 0.5655, 0.7392, 0.7578], ["O", 0.4486, 0.3079, 0.8691], ["O", 0.3706, 0.1845, 0.9685], ["B", 0.9278, 0.2251, 0.8202], ["O", 0.2623, 0.82, 0.8802], ["N", 0.7696, 0.7406, 0.776], ["B", 0.8811, 0.7705, 0.6439], ["N", 0.1577, 0.0745, 0.5515], ["O", 0.9824, 0.3275, 0.7416], ["N", 0.4879, 0.1463, 0.9344], ["Ba", 0.5481, 0.5489, 0.8925], ["O", 0.7559, 0.9526, 0.7736], ["B", 0.0725, 0.8828, 0.7232], ["O", 0.6225, 0.3106, 0.9673], ["Ba", 0.5646, 0.437, 0.6617], ["Ba", 0.5959, 0.9825, 0.8061], ["O", 0.2872, 0.669, 0.5596], ["O", 0.2391, 0.4524, 0.7956], ["B", 0.8549, 0.1088, 0.5793], ["Ba", 0.6899, 0.3147, 0.8604], ["Ba", 0.2999, 0.4805, 0.5891], ["O", 0.4938, 0.728, 0.9281], ["O", 0.8961, 0.6733, 0.5587], ["Ba", 0.6621, 0.9024, 0.6571], ["Ba", 0.8223, 0.4565, 0.9339], ["O", 0.8786, 0.6927, 0.965], ["B", 0.4943, 0.215, 0.9571], ["B", 0.5007, 0.7392, 0.9532], ["O", 0.1341, 0.2981, 0.5557], ["O", 0.5586, 0.475, 0.7152], ["O", 0.9636, 0.0802, 0.5759], ["B", 0.4849, 0.3319, 0.718], ["O", 0.5744, 0.9105, 0.7004], ["Ba", 0.6916, 0.6367, 0.591], ["N", 0.4889, 0.2754, 0.7426], ["B", 0.9158, 0.205, 0.6716], ["O", 0.2028, 0.2085, 0.5908], ["B", 0.1227, 0.1724, 0.5679], ["B", 0.4385, 0.5897, 0.6399], ["O", 0.6854, 0.2505, 0.7085], ["B", 0.008, 0.7608, 0.9529], ["Ba", 0.5084, 0.8667, 0.5874], ["B", 0.6926, 0.8114, 0.7686], ["Ba", 0.1585, 0.2173, 0.7044], ["O", 0.6097, 0.4675, 0.8156], ["B", 0.7101, 0.8454, 0.8605], ["N", 0.0471, 0.23, 0.8133], ["B", 0.6846, 0.1832, 0.5586], ["N", 0.0585, 0.9893, 0.7301], ["Ba", 0.2775, 0.1486, 0.8356], ["O", 0.3527, 0.3165, 0.9086], ["B", 0.0147, 0.3145, 0.918], ["Ba", 0.7495, 0.0738, 0.7306], ["Ba", 0.0554, 0.5771, 0.657], ["Ba", 0.0196, 0.0173, 0.7773], ["B", 0.5226, 0.1888, 0.7528], ["O", 0.4153, 0.9983, 0.8479], ["N", 0.9886, 0.1981, 0.9295], ["O", 0.5472, 0.0713, 0.5569], ["N", 0.0582, 0.1616, 0.9726], ["Ba", 0.2176, 0.6779, 0.9288], ["O", 0.0166, 0.3281, 0.6627], ["Ba", 0.0293, 0.4761, 0.7874], ["N", 0.8116, 0.2274, 0.8246], ["N", 0.9093, 0.8639, 0.6262], ["Ba", 0.7537, 0.2845, 0.627], ["O", 0.4909, 0.6853, 0.62], ["B", 0.3407, 0.9093, 0.8644], ["O", 0.6993, 0.3154, 0.5568], ["O", 0.6537, 0.8073, 0.5608], ["Ba", 0.4529, 0.658, 0.7116], ["O", 0.7778, 0.1802, 0.6756], ["O", 0.0139, 0.7513, 0.9277], ["O", 0.796, 0.0929, 0.6025], ["O", 0.0314, 0.518, 0.9634], ["O", 0.489, 0.4676, 0.5609], ["O", 0.4988, 0.6351, 0.6632], ["O", 0.2214, 0.4465, 0.728], ["O", 0.8515, 0.6002, 0.8337], ["Ba", 0.4487, 0.2387, 0.5839], ["Ba", 0.1864, 0.0942, 0.9312], ["B", 0.562, 0.1404, 0.9162], ["O", 0.7924, 0.4039, 0.6741], ["B", 0.9603, 0.1753, 0.9562], ["N", 0.7675, 0.8327, 0.8813], ["O", 0.6444, 0.8509, 0.8414], ["O", 0.9313, 0.0922, 0.6752], ["O", 0.6132, 0.3957, 0.6152], ["O", 0.0348, 0.4262, 0.9078], ["B", 0.1814, 0.3138, 0.8009], ["B", 0.0984, 0.4406, 0.7323], ["B", 0.4009, 0.995, 0.6274], ["O", 0.7588, 0.5149, 0.8919], ["Ba", 0.0381, 0.1514, 0.6271], ["O", 0.1358, 0.8422, 0.9654], ["O", 0.2522, 0.2448, 0.7939], ["O", 0.999, 0.495, 0.6124], ["N", 0.4959, 0.025, 0.6444], ["N", 0.0871, 0.7742, 0.7166], ["B", 0.819, 0.657, 0.7746], ["O", 0.3427, 0.4522, 0.636], ["O", 0.0837, 0.563, 0.7292], ["Ba", 0.9857, 0.4901, 0.5703], ["O", 0.6397, 0.1343, 0.8993], ["Ba", 0.9529, 0.746, 0.8781], ["Ba", 0.4594, 0.4748, 0.7736], ["Ba", 0.7247, 0.9615, 0.9182], ["O", 0.3754, 0.6845, 0.9664], ["O", 0.244, 0.7069, 0.6967], ["O", 0.1463, 0.9158, 0.8077], ["O", 0.2321, 0.7481, 0.7984]]}, "structure_after_r2scan": {"lattice_angstrom": [[9.567, 5.524, 0.0], [-9.567, 5.524, 0.0], [0.0, 0.0, 53.603]], "sites_fractional": [["Ga", 0.9958, 0.4991, 0.5141], ["Ga", 0.1645, 0.8331, 0.5178], ["Ga", 0.0196, 0.013, 0.5247], ["Ga", 0.1693, 0.3348, 0.523], ["Ga", 0.3323, 0.6699, 0.5271], ["Ga", 0.3077, 0.158, 0.5253], ["Ga", 0.4993, 0.4986, 0.528], ["Ga", 0.6698, 0.8305, 0.5273], ["Ga", 0.5053, 0.0061, 0.5228], ["Ga", 0.6632, 0.3303, 0.5222], ["Ga", 0.8406, 0.6712, 0.5264], ["Ga", 0.8375, 0.1638, 0.5246], ["N", 0.166, 0.6671, 0.5103], ["N", 0.3336, 0.0014, 0.5124], ["N", 0.1665, 0.1773, 0.5075], ["N", 0.3363, 0.5065, 0.5132], ["N", 0.501, 0.8354, 0.5132], ["N", 0.4909, 0.3248, 0.5137], ["N", 0.6693, 0.663, 0.5135], ["N", 0.8405, 0.9986, 0.5135], ["N", 0.6721, 0.1679, 0.5101], ["N", 0.8282, 0.5004, 0.5108], ["N", 0.0004, 0.8368, 0.511], ["N", 0.9996, 0.3332, 0.511], ["Ga", 0.17, 0.6683, 0.4736], ["Ga", 0.3356, 0.0029, 0.475], ["Ga", 0.1666, 0.1675, 0.4734], ["Ga", 0.3348, 0.5011, 0.4765], ["Ga", 0.501, 0.8332, 0.4764], ["Ga", 0.4968, 0.3325, 0.4765], ["Ga", 0.6662, 0.6659, 0.4769], ["Ga", 0.8341, 0.9987, 0.4766], ["Ga", 0.668, 0.1669, 0.4746], ["Ga", 0.8292, 0.5006, 0.4742], ["Ga", 0.9976, 0.8339, 0.4748], ["Ga", 0.0001, 0.3293, 0.4743], ["N", 0.0, 0.5, 0.463], ["N", 0.1667, 0.8333, 0.463], ["N", 0.0, 0.0, 0.463], ["N", 0.1667, 0.3333, 0.463], ["N", 0.3333, 0.6667, 0.463], ["N", 0.3333, 0.1667, 0.463], ["N", 0.5, 0.5, 0.463], ["N", 0.6667, 0.8333, 0.463], ["N", 0.5, 0.0, 0.463], ["N", 0.6667, 0.3333, 0.463], ["N", 0.8333, 0.6667, 0.463], ["N", 0.8333, 0.1667, 0.463], ["Ga", 0.0, 0.5, 0.4265], ["Ga", 0.1667, 0.8333, 0.4265], ["Ga", 0.0, 0.0, 0.4265], ["Ga", 0.1667, 0.3333, 0.4265], ["Ga", 0.3333, 0.6667, 0.4265], ["Ga", 0.3333, 0.1667, 0.4265], ["Ga", 0.5, 0.5, 0.4265], ["Ga", 0.6667, 0.8333, 0.4265], ["Ga", 0.5, 0.0, 0.4265], ["Ga", 0.6667, 0.3333, 0.4265], ["Ga", 0.8333, 0.6667, 0.4265], ["Ga", 0.8333, 0.1667, 0.4265], ["N", 0.1667, 0.6667, 0.4146], ["N", 0.3333, 1.0, 0.4146], ["N", 0.1667, 0.1667, 0.4146], ["N", 0.3333, 0.5, 0.4146], ["N", 0.5, 0.8333, 0.4146], ["N", 0.5, 0.3333, 0.4146], ["N", 0.6667, 0.6667, 0.4146], ["N", 0.8333, 1.0, 0.4146], ["N", 0.6667, 0.1667, 0.4146], ["N", 0.8333, 0.5, 0.4146], ["N", 0.0, 0.8333, 0.4146], ["N", 1.0, 0.3333, 0.4146], ["Ga", 0.1667, 0.6667, 0.3781], ["Ga", 0.3333, 1.0, 0.3781], ["Ga", 0.1667, 0.1667, 0.3781], ["Ga", 0.3333, 0.5, 0.3781], ["Ga", 0.5, 0.8333, 0.3781], ["Ga", 0.5, 0.3333, 0.3781], ["Ga", 0.6667, 0.6667, 0.3781], ["Ga", 0.8333, 1.0, 0.3781], ["Ga", 0.6667, 0.1667, 0.3781], ["Ga", 0.8333, 0.5, 0.3781], ["Ga", 0.0, 0.8333, 0.3781], ["Ga", 1.0, 0.3333, 0.3781], ["N", 0.0, 0.5, 0.3661], ["N", 0.1667, 0.8333, 0.3661], ["N", 0.0, 0.0, 0.3661], ["N", 0.1667, 0.3333, 0.3661], ["N", 0.3333, 0.6667, 0.3661], ["N", 0.3333, 0.1667, 0.3661], ["N", 0.5, 0.5, 0.3661], ["N", 0.6667, 0.8333, 0.3661], ["N", 0.5, 0.0, 0.3661], ["N", 0.6667, 0.3333, 0.3661], ["N", 0.8333, 0.6667, 0.3661], ["N", 0.8333, 0.1667, 0.3661], ["Ga", 0.0, 0.5, 0.3296], ["Ga", 0.1667, 0.8333, 0.3296], ["Ga", 0.0, 0.0, 0.3296], ["Ga", 0.1667, 0.3333, 0.3296], ["Ga", 0.3333, 0.6667, 0.3296], ["Ga", 0.3333, 0.1667, 0.3296], ["Ga", 0.5, 0.5, 0.3296], ["Ga", 0.6667, 0.8333, 0.3296], ["Ga", 0.5, 0.0, 0.3296], ["Ga", 0.6667, 0.3333, 0.3296], ["Ga", 0.8333, 0.6667, 0.3296], ["Ga", 0.8333, 0.1667, 0.3296], ["N", 0.1667, 0.6667, 0.3177], ["N", 0.3333, 1.0, 0.3177], ["N", 0.1667, 0.1667, 0.3177], ["N", 0.3333, 0.5, 0.3177], ["N", 0.5, 0.8333, 0.3177], ["N", 0.5, 0.3333, 0.3177], ["N", 0.6667, 0.6667, 0.3177], ["N", 0.8333, 1.0, 0.3177], ["N", 0.6667, 0.1667, 0.3177], ["N", 0.8333, 0.5, 0.3177], ["N", 0.0, 0.8333, 0.3177], ["N", 1.0, 0.3333, 0.3177], ["H", 0.3333, 1.0, 0.2987], ["H", 0.1667, 0.1667, 0.2987], ["H", 0.3333, 0.5, 0.2987], ["H", 0.5, 0.8333, 0.2987], ["H", 0.6667, 0.6667, 0.2987], ["H", 0.6667, 0.1667, 0.2987], ["H", 0.8333, 0.5, 0.2987], ["H", 0.0, 0.8333, 0.2987], ["H", 1.0, 0.3333, 0.2987], ["Ga", 0.0075, 0.5017, 0.9962], ["Ga", 0.161, 0.8339, 0.999], ["Ga", 0.0077, 0.0208, 0.9991], ["Ga", 0.1507, 0.3085, 0.9981], ["Ga", 0.3328, 0.6667, 0.9992], ["Ga", 0.3373, 0.1706, 0.0018], ["Ga", 0.4981, 0.4988, 0.0056], ["Ga", 0.6651, 0.8334, 0.9989], ["Ga", 0.5004, 0.9986, 0.0058], ["Ga", 0.6666, 0.3362, 0.9998], ["Ga", 0.8426, 0.6729, 0.9984], ["Ga", 0.8348, 0.1663, 0.9987], ["N", 0.1696, 0.6712, 0.0112], ["N", 0.3327, 0.9984, 0.0116], ["N", 0.1772, 0.1674, 0.015], ["N", 0.325, 0.492, 0.0099], ["N", 0.5003, 0.8317, 0.0127], ["N", 0.5042, 0.3366, 0.0137], ["N", 0.6691, 0.6669, 0.0106], ["N", 0.829, 0.9976, 0.0116], ["N", 0.6679, 0.1682, 0.0114], ["N", 0.8367, 0.5017, 0.0103], ["N", 0.0002, 0.8443, 0.0115], ["N", 0.9991, 0.3333, 0.0115], ["Ga", 0.166, 0.6668, 0.0476], ["Ga", 0.3309, 0.9989, 0.0488], ["Ga", 0.1672, 0.1668, 0.0497], ["Ga", 0.3292, 0.4977, 0.0481], ["Ga", 0.5002, 0.8317, 0.0491], ["Ga", 0.5006, 0.3326, 0.0496], ["Ga", 0.6696, 0.6686, 0.0483], ["Ga", 0.8334, 0.0, 0.0479], ["Ga", 0.6693, 0.1685, 0.0487], ["Ga", 0.8352, 0.5008, 0.0472], ["Ga", 0.0002, 0.8359, 0.0477], ["Ga", 0.0001, 0.3343, 0.0476], ["N", 0.0, 0.5, 0.0604], ["N", 0.1667, 0.8333, 0.0604], ["N", 0.0, 0.0, 0.0604], ["N", 0.1667, 0.3333, 0.0604], ["N", 0.3333, 0.6667, 0.0604], ["N", 0.3333, 0.1667, 0.0604], ["N", 0.5, 0.5, 0.0604], ["N", 0.6667, 0.8333, 0.0604], ["N", 0.5, 0.0, 0.0604], ["N", 0.6667, 0.3333, 0.0604], ["N", 0.8333, 0.6667, 0.0604], ["N", 0.8333, 0.1667, 0.0604], ["Ga", 0.0, 0.5, 0.0969], ["Ga", 0.1667, 0.8333, 0.0969], ["Ga", 0.0, 0.0, 0.0969], ["Ga", 0.1667, 0.3333, 0.0969], ["Ga", 0.3333, 0.6667, 0.0969], ["Ga", 0.3333, 0.1667, 0.0969], ["Ga", 0.5, 0.5, 0.0969], ["Ga", 0.6667, 0.8333, 0.0969], ["Ga", 0.5, 0.0, 0.0969], ["Ga", 0.6667, 0.3333, 0.0969], ["Ga", 0.8333, 0.6667, 0.0969], ["Ga", 0.8333, 0.1667, 0.0969], ["N", 0.1667, 0.6667, 0.1088], ["N", 0.3333, 1.0, 0.1088], ["N", 0.1667, 0.1667, 0.1088], ["N", 0.3333, 0.5, 0.1088], ["N", 0.5, 0.8333, 0.1088], ["N", 0.5, 0.3333, 0.1088], ["N", 0.6667, 0.6667, 0.1088], ["N", 0.8333, 1.0, 0.1088], ["N", 0.6667, 0.1667, 0.1088], ["N", 0.8333, 0.5, 0.1088], ["N", 0.0, 0.8333, 0.1088], ["N", 1.0, 0.3333, 0.1088], ["Ga", 0.1667, 0.6667, 0.1454], ["Ga", 0.3333, 1.0, 0.1454], ["Ga", 0.1667, 0.1667, 0.1454], ["Ga", 0.3333, 0.5, 0.1454], ["Ga", 0.5, 0.8333, 0.1454], ["Ga", 0.5, 0.3333, 0.1454], ["Ga", 0.6667, 0.6667, 0.1454], ["Ga", 0.8333, 1.0, 0.1454], ["Ga", 0.6667, 0.1667, 0.1454], ["Ga", 0.8333, 0.5, 0.1454], ["Ga", 0.0, 0.8333, 0.1454], ["Ga", 1.0, 0.3333, 0.1454], ["N", 0.0, 0.5, 0.1573], ["N", 0.1667, 0.8333, 0.1573], ["N", 0.0, 0.0, 0.1573], ["N", 0.1667, 0.3333, 0.1573], ["N", 0.3333, 0.6667, 0.1573], ["N", 0.3333, 0.1667, 0.1573], ["N", 0.5, 0.5, 0.1573], ["N", 0.6667, 0.8333, 0.1573], ["N", 0.5, 0.0, 0.1573], ["N", 0.6667, 0.3333, 0.1573], ["N", 0.8333, 0.6667, 0.1573], ["N", 0.8333, 0.1667, 0.1573], ["Ga", 0.0, 0.5, 0.1938], ["Ga", 0.1667, 0.8333, 0.1938], ["Ga", 0.0, 0.0, 0.1938], ["Ga", 0.1667, 0.3333, 0.1938], ["Ga", 0.3333, 0.6667, 0.1938], ["Ga", 0.3333, 0.1667, 0.1938], ["Ga", 0.5, 0.5, 0.1938], ["Ga", 0.6667, 0.8333, 0.1938], ["Ga", 0.5, 0.0, 0.1938], ["Ga", 0.6667, 0.3333, 0.1938], ["Ga", 0.8333, 0.6667, 0.1938], ["Ga", 0.8333, 0.1667, 0.1938], ["N", 0.1667, 0.6667, 0.2057], ["N", 0.3333, 1.0, 0.2057], ["N", 0.1667, 0.1667, 0.2057], ["N", 0.3333, 0.5, 0.2057], ["N", 0.5, 0.8333, 0.2057], ["N", 0.5, 0.3333, 0.2057], ["N", 0.6667, 0.6667, 0.2057], ["N", 0.8333, 1.0, 0.2057], ["N", 0.6667, 0.1667, 0.2057], ["N", 0.8333, 0.5, 0.2057], ["N", 0.0, 0.8333, 0.2057], ["N", 1.0, 0.3333, 0.2057], ["H", 0.3333, 1.0, 0.2248], ["H", 0.1667, 0.1667, 0.2248], ["H", 0.3333, 0.5, 0.2248], ["H", 0.5, 0.8333, 0.2248], ["H", 0.6667, 0.6667, 0.2248], ["H", 0.6667, 0.1667, 0.2248], ["H", 0.8333, 0.5, 0.2248], ["H", 0.0, 0.8333, 0.2248], ["H", 1.0, 0.3333, 0.2248], ["O", 0.8814, 0.6726, 0.664], ["O", 0.3874, 0.2337, 0.6948], ["O", 0.8384, 0.1618, 0.9642], ["Ba", 0.82, 0.5396, 0.7173], ["O", 0.8248, 0.5453, 0.7676], ["O", 0.6347, 0.8165, 0.9649], ["B", 0.1365, 0.7958, 0.8131], ["Ba", 0.3998, 0.9849, 0.6968], ["O", 0.2429, 0.1183, 0.8824], ["B", 0.1521, 0.6623, 0.7152], ["B", 0.7645, 0.2759, 0.6896], ["O", 0.5335, 0.0993, 0.7631], ["B", 0.3583, 0.2463, 0.8874], ["O", 0.3403, 0.9851, 0.6104], ["Ba", 0.095, 0.8842, 0.5873], ["N", 0.8064, 0.1665, 0.5599], ["B", 0.6578, 0.4919, 0.8223], ["O", 0.5222, 0.7102, 0.756], ["O", 0.4546, 0.3207, 0.8685], ["O", 0.3687, 0.1908, 0.9683], ["B", 0.8904, 0.2059, 0.8184], ["O", 0.2618, 0.8357, 0.8821], ["N", 0.7051, 0.6884, 0.7775], ["B", 0.9028, 0.7543, 0.6454], ["N", 0.1605, 0.0743, 0.5516], ["O", 0.9819, 0.2977, 0.7408], ["N", 0.473, 0.1068, 0.9388], ["Ba", 0.5605, 0.5492, 0.8937], ["O", 0.7121, 0.9134, 0.775], ["B", 0.0693, 0.8455, 0.7303], ["O", 0.6204, 0.3072, 0.9664], ["Ba", 0.5712, 0.4131, 0.6613], ["Ba", 0.574, 0.9737, 0.8065], ["O", 0.2851, 0.6751, 0.5592], ["O", 0.1961, 0.4153, 0.7943], ["B", 0.8538, 0.1019, 0.5789], ["Ba", 0.6798, 0.2982, 0.8608], ["Ba", 0.2846, 0.4809, 0.592], ["O", 0.4987, 0.7364, 0.9279], ["O", 0.9038, 0.6785, 0.5582], ["Ba", 0.6685, 0.9067, 0.6602], ["Ba", 0.8287, 0.4495, 0.9327], ["O", 0.8768, 0.6882, 0.9646], ["B", 0.4889, 0.2039, 0.9579], ["B", 0.5052, 0.7456, 0.9529], ["O", 0.1396, 0.2989, 0.5562], ["O", 0.553, 0.4502, 0.7143], ["O", 0.9646, 0.0768, 0.5748], ["B", 0.4639, 0.3081, 0.7153], ["O", 0.5684, 0.9, 0.7007], ["Ba", 0.6989, 0.6463, 0.5924], ["N", 0.4313, 0.2325, 0.7394], ["B", 0.936, 0.2003, 0.6727], ["O", 0.2011, 0.2041, 0.5915], ["B", 0.1243, 0.1704, 0.5685], ["B", 0.4806, 0.5971, 0.6379], ["O", 0.6763, 0.2466, 0.7088], ["B", 0.0065, 0.7572, 0.9524], ["Ba", 0.5128, 0.8701, 0.5882], ["B", 0.643, 0.7727, 0.7688], ["Ba", 0.1389, 0.1634, 0.7153], ["O", 0.5407, 0.4035, 0.8134], ["B", 0.7147, 0.8461, 0.8599], ["N", 0.9996, 0.193, 0.8108], ["B", 0.6827, 0.181, 0.5587], ["N", 0.0184, 0.9234, 0.7385], ["Ba", 0.2863, 0.1678, 0.8335], ["O", 0.3804, 0.3065, 0.9109], ["B", 0.0302, 0.3196, 0.9181], ["Ba", 0.7302, 0.0653, 0.7337], ["Ba", 0.0668, 0.5652, 0.6572], ["Ba", 0.9632, 0.9557, 0.7853], ["B", 0.4855, 0.1677, 0.7516], ["O", 0.4197, 0.0123, 0.8499], ["N", 0.9959, 0.2, 0.9293], ["O", 0.545, 0.0701, 0.5568], ["N", 0.0596, 0.1614, 0.9726], ["Ba", 0.2256, 0.6904, 0.9278], ["O", 0.0017, 0.3027, 0.6556], ["Ba", 0.9907, 0.4469, 0.7843], ["N", 0.7807, 0.2203, 0.8227], ["N", 0.9243, 0.8336, 0.6255], ["Ba", 0.775, 0.2763, 0.628], ["O", 0.506, 0.7009, 0.6204], ["B", 0.3405, 0.9266, 0.8664], ["O", 0.6987, 0.3136, 0.5563], ["O", 0.6556, 0.8116, 0.5604], ["Ba", 0.448, 0.6367, 0.7094], ["O", 0.8155, 0.1822, 0.6854], ["O", 0.0133, 0.7486, 0.9274], ["O", 0.7931, 0.0767, 0.6021], ["O", 0.0372, 0.5169, 0.9634], ["O", 0.4899, 0.4726, 0.5612], ["O", 0.5335, 0.6333, 0.6617], ["O", 0.2234, 0.4251, 0.729], ["O", 0.772, 0.5625, 0.8339], ["Ba", 0.461, 0.2594, 0.587], ["Ba", 0.19, 0.0853, 0.9295], ["B", 0.5601, 0.1242, 0.9207], ["O", 0.8089, 0.3914, 0.6748], ["B", 0.9649, 0.1778, 0.9559], ["N", 0.7688, 0.8243, 0.8804], ["O", 0.654, 0.8617, 0.8411], ["O", 0.9648, 0.0955, 0.6764], ["O", 0.6624, 0.4074, 0.6136], ["O", 0.0562, 0.4336, 0.908], ["B", 0.1344, 0.275, 0.7984], ["B", 0.0973, 0.4151, 0.7325], ["B", 0.4242, 0.0145, 0.6294], ["O", 0.7689, 0.5098, 0.8921], ["Ba", 0.0295, 0.1163, 0.6275], ["O", 0.1343, 0.8389, 0.9651], ["O", 0.2014, 0.2026, 0.791], ["O", 0.0469, 0.4941, 0.6109], ["N", 0.5176, 0.0456, 0.6469], ["N", 0.1191, 0.7696, 0.7195], ["B", 0.7651, 0.616, 0.7727], ["O", 0.4126, 0.4595, 0.6302], ["O", 0.079, 0.5361, 0.7296], ["Ba", 0.9798, 0.487, 0.5712], ["O", 0.6462, 0.1382, 0.9038], ["Ba", 0.9488, 0.7345, 0.8733], ["Ba", 0.4103, 0.4414, 0.7699], ["Ba", 0.7371, 0.9596, 0.9167], ["O", 0.3792, 0.6904, 0.9661], ["O", 0.2355, 0.6709, 0.6958], ["O", 0.1115, 0.8885, 0.8216], ["O", 0.1607, 0.7044, 0.8049]]}, "definitions": "The barrier for holes is the channel's valence edge less the insulator's, and that for electrons is the insulator's conduction edge less the channel's. By our own rule, the glass's valence edge passes over one filled level for every 20 anions, which in oxides usually puts it 0.2 to 0.7 eV under the highest, and with nitrogen can put it further. Its conduction edge passes over up to as many empty levels that are spread over fewer than ten atoms.", "run_times": ["r²SCAN and HSE06 on the channel's crystal (4 atoms): 11 s on 16 vCPUs (Intel Xeon).", "melt, quench and vibrations of the glass with PET-MAD, 6 runs (111 atoms): 1,633 to 2,477 s each on 4 vCPUs (AMD EPYC).", "r²SCAN relaxation of the glass in the DFT code, 6 runs (111 atoms): 252 to 804 s each on 16 vCPUs (AMD EPYC, Intel Xeon).", "levels of the glass in the DFT code, once with HSE06 and twice with dielectric-dependent PBE0, 6 runs (111 atoms): 382 to 798 s each on 16 vCPUs (Intel Xeon).", "melt and quench of the insulator on the channel with PET-MAD, 10 runs (296 atoms): 1,240 to 1,896 s each on 16 vCPUs (AMD EPYC).", "r²SCAN relaxation of the stack in the DFT code, 10 runs (386 atoms): 571 to 1,729 s each on 16 vCPUs (AMD EPYC, Intel Xeon)."]}